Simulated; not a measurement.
{"formula": "Pb3O(BO3)F", "space_group": "Pbcm", "property": "electronic permittivity and Born charges", "method": {"name": "HSE06 perturbation theory, with the ions held, on the structure from r²SCAN+rVV10", "program": "dft", "known_error": "In our tests of HSE06 on 19 crystals without moments, the electronic permittivity was typically 2% from the measured one, and at worst 35% too low."}, "notes": ["The indices and the reflectance, at normal incidence, hold well below the gap and above the vibrations, and the polarisability is by Clausius and Mossotti's relation. A single permittivity is a mean over directions, and the single index and the reflectance follow from the mean electronic permittivity. The principal indices are listed lowest first, and the birefringence is their spread.", "Tensors have x along a and y in the plane of a and b, and a Born tensor is that of the atom at its site's listed position, with a row for each direction of the field. An element's sites are numbered in the structure's order.", "The structure's stability wasn't tested in HSE06.", "The values leave out spin–orbit coupling.", "The remaining notes are on the crystal's structure and ground state.", "The gap in r²SCAN+rVV10 is typically 20 to 30% too narrow, by our tests.", "With spin–orbit coupling a gap in r²SCAN+rVV10 is usually too narrow, so it needn't be nearer the real one than the gap without."], "caution": "Some of these results are doubtful; see the notes after them.", "structure": {"cell": {"a": 7.541, "b": 6.449, "c": 11.978}, "sites": [["Pb", "4d", 0.1105, 0.0579, 0.25], ["Pb", "8e", 0.3349, 0.5326, 0.1052], ["B", "4c", 0.0237, 0.25, 0], ["O", "4c", 0.2066, 0.25, 0], ["O", "4d", 0.1907, 0.418, 0.25], ["O", "8e", 0.0671, 0.7047, 0.097], ["F", "4d", 0.4324, 0.7978, 0.25]], "relaxed_in": "r²SCAN+rVV10", "starting_structure": "a calculated one from the Materials Project"}, "values": {"electronic_permittivity": 4.35, "refractive_index": 2.09, "principal_refractive_indices": [2.034, 2.091, 2.131], "birefringence": 0.098, "reflectance_below_the_gap": 0.124, "electronic_polarisability_Å3_per_formula_unit": 18.3, "electronic_permittivity_tensor": [[4.37, 0, 0], [0, 4.14, 0], [0, 0, 4.54]], "born_charges_e": [{"site": "Pb1", "mean": 3.09, "tensor": [[2.88, 0.36, 0], [0.31, 3.63, 0], [0, 0, 2.77]]}, {"site": "Pb2", "mean": 3.01, "tensor": [[3.08, 0.16, -0.01], [0.15, 2.69, 0.3], [-0.28, 0.24, 3.26]]}, {"site": "B", "mean": 2.21, "tensor": [[2.74, 0, 0], [0, 0.65, -1.1], [0, -0.77, 3.23]]}, {"site": "O1", "mean": -2.31, "tensor": [[-2.8, 0, 0], [0, -2.21, -0.62], [0, -0.76, -1.92]]}, {"site": "O2", "mean": -2.71, "tensor": [[-2.56, -0.83, 0], [-0.41, -2.34, 0], [0, 0, -3.22]]}, {"site": "O3", "mean": -2.26, "tensor": [[-2.42, 0.56, -0.26], [0.48, -1.62, 0.4], [-0.17, 0.47, -2.73]]}, {"site": "F", "mean": -1.79, "tensor": [[-1.58, -0.52, 0], [-0.41, -1.87, 0], [0, 0, -1.92]]}]}, "ground_state": {"method": "r²SCAN+rVV10", "program": "dft", "energy_above_hull_meV_per_atom": 4, "magnetic_order": "none"}, "notes_on_the_results": {"notes": ["Those differ slightly, which adds to the error of any difference between the runs, and can by itself fail a check.", "The field's k-mesh was a little too coarse. So HSE06's response is corrected by two thirds of the change that r²SCAN shows from that mesh to a converged one, since HSE06's electronic permittivity changed by about that share in our tests. Uncorrected, the mean electronic permittivity is 4.30.", "The remaining notes are on the crystal's structure and ground state.", "The ground state's band edges weren't searched for again with spin–orbit coupling, so its gap with that may be too wide."]}, "run_times": {"this_property": ["HSE06 single point (36 atoms, 8 k-points): 55 s on 16 vCPUs (Intel Xeon).", "HSE06 DFPT permittivity and Born charges with their ground state (36 atoms, 8 k-points): 17 min on 32 vCPUs (Intel Xeon).", "r²SCAN DFPT permittivity and Born charges with their ground state (36 atoms, 8 k-points): 3.5 min on 16 vCPUs (Intel Xeon).", "r²SCAN DFPT permittivity and Born charges with their ground state (36 atoms, 36 k-points, further k-points of its own for the field's response): 66 s on 16 vCPUs (Intel Xeon).", "Together these used 11 vCPU-hours."]}}